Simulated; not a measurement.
{"formula": "Ca2AgOsO6", "space_group": "R3", "property": "Mössbauer parameters", "of": {"nucleus": "189Os"}, "method": {"name": "r²SCAN", "program": "dft", "known_error": "These runs use the DFT code's usual PAW data, as the ground state did."}, "notes": ["The parameters are for atoms at rest. Velocities are for the γ ray of 36.2 keV. The coupling is eQVzz, for the ground level's tabulated quadrupole moment Q of +860 mb (Stone, IAEA, INDC(NDS)-0833, 2021).", "The hyperfine field rests on the calculated magnetic order, leaves out its orbital and dipolar parts, which can be as large, and isn't given as a value. It has hardly been tested at this nucleus, and may be several times off.", "The isomer shift is against a source of ¹⁸⁹Ir, from the density at the nucleus by a straight line that is fitted to the measured shifts of 5 sites. So few sites, none of them in an alloy, make the known error itself unsure, and three of them are complex ions, which we calculated in salts of our own choice. We haven't compared this nucleus's calculated couplings with measured ones.", "Spin–orbit coupling is left out, which can move the gradients at and beside Os. In our tests it moved some heavy elements' by next to nothing, and Bi's in Bi₂Se₃ by over half.", "The gradients are those of the magnetic state, whose order, uneven filling of the orbitals or slight distortion can give a site a gradient or an asymmetry that the structure's symmetry forbids.", "The gradient at Os depends on how its open d shell is filled, which spin–orbit coupling, left out here, can change. In our tests on four salts of Fe with nearly degenerate d orbitals, the splittings were mostly 1.6 to 3 times too large.", "The remaining notes are on the crystal's structure and ground state.", "Without a U, r²SCAN can turn an insulating oxide or halide with moments into a metal.", "The magnetic orders were compared without spin–orbit coupling, which is strong on Os, and can change which is lowest.", "r²SCAN can give a metal moments that are too large, or that the real one lacks, and can choose the wrong order."], "caution": "The crystal's structure or ground state is in some doubt; see the notes after the results.", "structure": {"cell": {"a": 5.663, "c": 14.472}, "sites": [["Ag", "3a", 0, 0, 0], ["Ca", "3a", 0, 0, 0.2287], ["Ca", "3a", 0, 0, 0.7385], ["Os", "3a", 0, 0, 0.527], ["O", "9b", 0.0713, 0.3676, 0.1275], ["O", "9b", 0.0655, 0.6581, 0.2781]], "relaxed_in": "r²SCAN", "starting_structure": "a calculated one from the Alexandria database"}, "values": {"sites": {"Os": {"isomer_shift_mm_per_s": -1.56, "quadrupole_coupling_mm_per_s": 6.95, "Vzz_1e21_V_per_m2": 9.75, "asymmetry": 0, "Vzz_axis": "along c", "contact_hyperfine_field_T": null}}}, "ground_state": {"method": "r²SCAN", "program": "dft", "energy_above_hull_meV_per_atom": 14, "magnetic_order": "ferromagnetic"}, "notes_on_the_results": {"notes": ["At Os the calculation gives a contact hyperfine field of −44.7 T, counted as positive along the crystal's net spin moment.", "By Löwdin's projections in the DFT code, Os's d orbitals hold 5.51 electrons, and dxy + dx²−y² − (dxz + dyz)/2 − dz² is +0.06, with z along the axis of Vzz. These counts move charge from anions to cations, so they compare only between sites with like neighbours, and to about 0.03 electron. A positive imbalance makes Vzz more positive, but uneven p orbitals, which aren't counted, often outweigh it.", "The remaining notes are on the crystal's structure and ground state.", "The crystal's relaxation moved far from the starting structure.", "The Os ions lie on a symmetry axis and, by a rough count from the net moment, may have their d level partly filled. Uniform strains that split it led to no clearly lower state, but no run started from a Jahn–Teller distortion that alternates from ion to ion. So r²SCAN could have missed a gap that needs such a distortion, or an order of the orbitals or charges."]}, "run_times": {"this_property": ["r²SCAN single point with electric field gradients (10 atoms, 15×15×15 k-mesh, spin-polarised): 3.8 min on 16 vCPUs (Intel Xeon).", "r²SCAN single point with electric field gradients on a coarser k-mesh as a check (10 atoms, 11×11×11 k-mesh, spin-polarised): 85 s on 16 vCPUs (Intel Xeon).", "r²SCAN single point (10 atoms, 784 k-points, spin-polarised): 45 s on 16 vCPUs (Intel Xeon).", "Together these used 96 vCPU-minutes."]}}